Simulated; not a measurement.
{"formula": "SrCaSn2Te4", "space_group": "P2/m", "property": "spin–orbit splittings at the band edges", "method": {"name": "r²SCAN with spin–orbit coupling", "program": "dft", "known_error": "In our tests on 11 semiconductors with no atom heavier than tellurium, r²SCAN's split-off energies were typically 5% under the measured ones (in Carrier and Wei, arXiv:cond-mat/0403409), while its gaps are usually too narrow, and its spin splittings have had only one test against measurement (Sakano et al., arXiv:1205.3005)."}, "notes": ["The bands, and so the gap, were made self-consistent with spin–orbit coupling, with no atom moved.", "The crystal has an inversion, which with time reversal keeps every level twofold, so no band's spins are split.", "Coordinates of k are in the reciprocal axes of the conventional cell.", "The remaining notes are on the crystal's structure and ground state.", "The gap in r²SCAN+rVV10 is typically 20 to 30% too narrow, by our tests.", "With spin–orbit coupling a gap in r²SCAN+rVV10 is usually too narrow, so it needn't be nearer the real one than the gap without."], "values": {"r²SCAN_gap_without_the_coupling_eV": 1.37, "r²SCAN_gap_with_the_coupling_eV": 1.17, "valence_top_at": "zone-boundary point k = (0, 0, 0.5)", "conduction_bottom_at": "zone-boundary point k = (0, 0, 0.5)", "valence_spin_splitting_meV": 0, "valence_spin_splitting_coefficient_α_eV_Å": 0, "conduction_spin_splitting_meV": 0, "conduction_spin_splitting_coefficient_α_eV_Å": 0}, "structure": {"cell": {"a": 7.88, "b": 4.547, "c": 7.949, "beta": 109.26}, "sites": [["Sr", "1a", 0, 0, 0], ["Ca", "1e", 0.5, 0.5, 0], ["Sn", "1f", 0, 0.5, 0.5], ["Sn", "1g", 0.5, 0, 0.5], ["Te", "2m", 0.2555, 0, 0.7471], ["Te", "2n", 0.259, 0.5, 0.2567]], "relaxed_in": "r²SCAN+rVV10", "starting_structure": "a calculated one from the Alexandria database"}, "ground_state": {"method": "r²SCAN+rVV10", "program": "dft", "energy_above_hull_meV_per_atom": 61, "magnetic_order": "none"}, "notes_on_the_results": {"notes": ["Without the coupling, the conduction edge at the zone-boundary point k = (0, 0, 0.5) has three levels within 306 meV. With it, the second pair of levels there lies 386 meV higher than the first, and the third 555 meV higher. The closest fit to one threefold level has a split-off energy of 383 meV. That doesn't count as a value, since levels so far apart may be unrelated, and fit by chance.", "Without the coupling, the valence edge isn't a threefold level that lies clear of the other bands, so it gets no split-off energy."]}, "run_times": {"this_property": ["r²SCAN single point, 2 runs (8 atoms): 8 s (32 k-points) and 15 s (128 k-points) on 4 vCPUs (AMD EPYC).", "r²SCAN single point with band energies, 5 runs (8 atoms, 32 k-points): from 7 s (bands at 15 k-points) to 32 s (bands at 94 k-points) on 4 vCPUs (AMD EPYC), summing to 71 s.", "r²SCAN+SOC single point with band energies (8 atoms, 32 k-points, with a search for the band edges over many further k-points): 13 s on 16 vCPUs (AMD EPYC).", "Together these used 9.7 vCPU-minutes."]}}